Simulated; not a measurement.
{"formula": "Cu3CdFe4O12", "space_group": "Im-3", "property": "electric field gradients and quadrupole couplings", "method": {"name": "r²SCAN+U (U = 3 eV on Cu and 2.5 eV on Fe)", "program": "dft", "known_error": "In our tests on 74 crystals, none a known magnet or with a U, 83 quadrupole couplings lay typically 10% from the measured ones, but small ones can be far off, and in four salts with nearly degenerate d orbitals Fe's Mössbauer splittings were mostly 1.6 to 3 times too large."}, "notes": ["The gradients are for atoms at rest. Vzz is the tensor's principal value of largest size. A coupling is the size of eQVzz/h, for the isotope's tabulated quadrupole moment Q (Stone, IAEA, INDC(NDS)-0833, 2021).", "The remaining notes are on the crystal's structure and ground state.", "r²SCAN+U can choose the wrong magnetic order, or give one to a crystal that really has none."], "caution": "Some of these results are doubtful; see the notes after them.", "structure": {"cell": {"a": 7.344}, "sites": [["Cu", "6b", 0, 0.5, 0.5], ["Cd", "2a", 0, 0, 0], ["Fe", "8c", 0.25, 0.25, 0.25], ["O", "24g", 0, 0.1698, 0.3131]], "relaxed_in": "r²SCAN+U (U = 3 eV on Cu and 2.5 eV on Fe)", "starting_structure": "a calculated one from the Open Quantum Materials Database"}, "values": {"sites": {"Cu": {"Vzz_1e21_V_per_m2": -13.0, "asymmetry": 0.19, "Vzz_axis": "along ⟨100⟩", "isotope": "63Cu", "quadrupole_coupling_size_MHz": 69.1, "highest_NQR_line_MHz": 34.7}, "Cd": {"Vzz_1e21_V_per_m2": -1.19, "asymmetry": 0.0}, "Fe": {"Vzz_1e21_V_per_m2": -3.11, "asymmetry": 0.42}, "O": {"Vzz_1e21_V_per_m2": -10.1, "asymmetry": 0.35, "isotope": "17O", "quadrupole_coupling_size_MHz": 6.24, "highest_NQR_line_MHz": 1.83}}}, "ground_state": {"method": "r²SCAN+U", "program": "dft", "energy_above_hull_meV_per_atom": 74, "magnetic_order": "ferrimagnetic"}, "notes_on_the_results": {"notes": ["By Löwdin's projections, Cu's d orbitals hold 9.20 electrons, and dxy + dx²−y² − (dxz + dyz)/2 − dz² is −0.69, with z along the axis of Vzz. These counts move charge from anions to cations, so they compare only between sites with like neighbours, and to about 0.03 electron. A positive imbalance makes Vzz more positive, but uneven p orbitals, which aren't counted, often outweigh it.", "At Cd, Fe and O, a coarser mesh of k-points may change the gradient by up to a quarter, or by 0.04 × 10²¹ V/m² where it is small.", "The gradients are those of the magnetic state, whose order, uneven filling of the orbitals or slight distortion can give a site a gradient or an asymmetry that the structure's symmetry forbids. Where it makes a site's atoms differ, the largest is given. Vzz runs from −3.11 to +0.09 at Fe and from −10.1 to +8.6 at O. An NQR line leaves out the hyperfine field of that order, which would split it.", "The remaining notes are on the crystal's structure and ground state.", "In its magnetic order, a distortion strains the crystal by up to 0.4% and shifts atoms by up to 0.02 Å, which is averaged out in the structure that is given.", "The electrons with a U may settle in several states, and this is the lowest that a search found in this cell.", "The crystal comes out as a metal with its U, which suits insulators: a U favours moments, and an order of charges or orbitals that would open a gap can be missed."]}, "run_times": {"this_property": ["r²SCAN+U single point with electric field gradients, 2 runs (20 atoms, spin-polarised): 71 s (8×8×8 k-mesh) and 89 s (864 k-points) on 16 vCPUs (AMD EPYC).", "r²SCAN+U single point (20 atoms, 8×8×8 k-mesh, spin-polarised): 71 s on 16 vCPUs (AMD EPYC).", "Together these used 62 vCPU-minutes."]}}